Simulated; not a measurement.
{"formula": "Zr2Ni3Ge", "space_group": "P6_3/mmc", "property": "relaxed structure and formation energy", "method": {"name": "r²SCAN", "program": "dft", "known_error": "On alloys and other crystals with few anions or none in our tests, it missed measured formation enthalpies by 0.05 eV per atom and volumes by 1.5% on average. Its competing phases and elements may have used any of our builds. Put on one zero, their energies agreed within 0.13 meV per atom in nine of ten, but about one magnetic run in fifty ended in another state."}, "notes": ["A learned potential took the relaxation's first steps, and DFT finished it. No distortion of lower symmetry was looked for, except any that an order of spins or orbitals brings, so the crystal may be unstable against one.", "The hull is built from a list of measured and predicted phases of these elements, in the same method. Most of those were relaxed by a learned potential and then loosely by DFT, which in a few left the potential's cell as it was.", "In our tests the cohesive energies of 22 transition metals missed by 0.4 eV per atom on average, and a compound carries its elements' errors in proportion.", "The states at the Fermi level are averaged over about 0.1 eV.", "The formation energy is relative to ω-Zr (lower in r²SCAN than its usual form), ferromagnetic fcc Ni and diamond Ge.", "Our list of phases has no other structure of this formula, so none was compared."], "values": {"formation_energy_eV_per_atom": -0.551, "energy_above_hull_meV_per_atom": 100, "cohesive_energy_eV_per_atom": 5.42, "band_gap_eV": 0.0, "states_at_fermi_level_per_eV_per_atom": 0.77, "unenhanced_sommerfeld_coefficient_mJ_per_K2_per_mol_of_atoms": 1.8, "density_g_per_cm3": 8.31, "volume_Å3_per_atom": 14.37, "magnetic_order": "none", "dimensions_of_bonding": 3, "is_polar": false, "nearest_neighbours_Å": {"Ni–Ge": 2.46, "Zr–Ni": 2.78}, "neighbours": {"Zr": "9 Ni (3 at 2.78 and 6 at 2.95 Å), 3 Ge at 2.94 Å and 4 Zr (3 at 3.03 and 1 at 3.07 Å)", "Ni": "2 Ge at 2.46 Å, 4 Ni (2 at 2.47 and 2 at 2.57 Å) and 6 Zr (2 at 2.78 and 4 at 2.95 Å) [icosahedron]", "Ge": "6 Ni at 2.46 Å and 6 Zr at 2.94 Å [icosahedron]"}, "shortest_distances_of_other_pairs_Å": {"Ge–Ge": 3.93}, "lowest_mixture_of_other_formulas": [{"formula": "ZrNiGe", "space_group": "F-43m", "share_of_atoms": 0.5, "formation_energy_eV_per_atom": -0.855, "structure_is_by_analogy": true}, {"formula": "ZrNi3", "space_group": "P6_3/mmc", "share_of_atoms": 0.333, "formation_energy_eV_per_atom": -0.441, "structure_is_from": "the Materials Project"}, {"formula": "ZrNi", "space_group": "Cmcm", "share_of_atoms": 0.167, "formation_energy_eV_per_atom": -0.456, "structure_is_from": "the Materials Project"}], "energy_above_that_mixture_meV_per_atom": 100}, "structure": {"cell": {"a": 5.036, "c": 7.85}, "sites": [["Zr", "4f", "1/3", "2/3", 0.0544], ["Ni", "6h", 0.83, 0.66, 0.25], ["Ge", "2a", 0, 0, 0]], "relaxed_in": "r²SCAN", "before_relaxation": {"source": "a calculated one from the Alexandria database", "space_group": "P6_3/mmc", "cell": {"a": 5.078, "c": 7.926}, "sites": [["Zr", "4f", "1/3", "2/3", 0.0534], ["Ni", "6h", 0.8297, 0.6594, 0.25], ["Ge", "2a", 0, 0, 0]]}}, "notes_on_the_results": {"notes": ["The relaxed crystal is itself among the listed phases, one built by analogy with a form of Zr₂Fe₃Ge.", "No lower state came from starting with parallel or opposed spins. The first, coarse run had moments, which died in the relaxation."]}, "run_times": {"relaxation_and_ground_state": ["The learned potential PET-OMat, first guess at the structure, which DFT may not use (12 atoms): 13 s on 4 vCPUs (AMD EPYC).", "r²SCAN single point, 10 runs (12 atoms): from 11 s (245 k-points, light settings) to 71 s (245 k-points, spin-polarised, light settings) on 4 vCPUs (Intel Xeon), summing to 5.2 min.", "r²SCAN single point, 2 runs (24 atoms, 120 k-points, spin-polarised, light settings): 31 to 49 s each on 16 vCPUs (Intel Xeon).", "r²SCAN relaxation, 2 runs (12 atoms, 320 k-points, spin-polarised, 5 steps): 12 to 29 s each on 16 vCPUs.", "r²SCAN single point with band energies (12 atoms, 320 k-points, bands at 129 k-points): 10 s on 16 vCPUs (Intel Xeon).", "Together these used 57 vCPU-minutes."]}}